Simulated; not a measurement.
{"formula": "VPd2Pt", "space_group": "P2_1/m", "property": "relaxed structure and formation energy", "method": {"name": "r²SCAN", "program": "dft", "known_error": "On magnetic metals in our tests, it missed measured formation enthalpies by 0.08 eV per atom and volumes by 2% on average. Its competing phases and elements may have used any of our builds. Put on one zero, their energies agreed within 0.13 meV per atom in nine of ten, but about one magnetic run in fifty ended in another state."}, "notes": ["A learned potential took the relaxation's first steps, and DFT finished it. No distortion of lower symmetry was looked for, except any that an order of spins or orbitals brings, so the crystal may be unstable against one.", "The values with spin–orbit coupling rest on a further run, with no atom moved and the spins started along c. All the others leave it out.", "The hull is built from a list of measured and predicted phases of these elements, in the same method. Most of those were relaxed by a learned potential and then loosely by DFT, which in a few left the potential's cell as it was.", "In our tests the cohesive energies of 22 transition metals missed by 0.4 eV per atom on average, and a compound carries its elements' errors in proportion.", "The states at the Fermi level are averaged over about 0.1 eV.", "A label such as Pd1 counts that element's sites, in the structure's order.", "The formation energy is relative to bcc V, fcc Pd (ferromagnetic in r²SCAN, unlike the real metal; the moments lower that metal by about 10 meV per Pd atom) and fcc Pt.", "Our list of phases has no other structure of this formula, so none was compared.", "r²SCAN can give a metal moments that are too large, or that the real one lacks, and can choose the wrong order."], "values": {"formation_energy_eV_per_atom": -0.341, "energy_above_hull_meV_per_atom": 50, "cohesive_energy_eV_per_atom": 4.98, "band_gap_eV": 0.0, "states_at_fermi_level_per_eV_per_atom": 0.7, "unenhanced_sommerfeld_coefficient_mJ_per_K2_per_mol_of_atoms": 1.65, "density_g_per_cm3": 12.91, "volume_Å3_per_atom": 14.75, "magnetic_order": "antiferromagnetic", "kind_of_order_is_decided_in_this_method": true, "net_moment_μB_per_formula_unit": 0.0, "formation_energy_with_spin_orbit_eV_per_atom": -0.334, "band_gap_with_spin_orbit_eV": 0.0, "states_at_fermi_level_with_spin_orbit_per_eV_per_atom": 0.7, "dimensions_of_bonding": 3, "is_polar": false, "nearest_neighbours_Å": {"V–Pt": 2.5, "V–Pd": 2.6, "Pd–Pd": 2.67}, "neighbours": {"V": "4 Pt (2 at 2.50, 1 at 2.71 and 1 at 2.72 Å) and 7 Pd at 2.60 to 2.88 Å", "Pd1": "4 V (1 at 2.60, 2 at 2.80 and 1 at 2.88 Å), 6 Pd at 2.67 to 2.95 Å and 3 Pt (2 at 2.79 and 1 at 2.86 Å)", "Pd2": "6 Pd at 2.67 to 2.98 Å, 4 Pt (1 at 2.69, 1 at 2.77 and 2 at 2.78 Å) and 3 V (2 at 2.73 and 1 at 2.79 Å)", "Pt": "4 V (2 at 2.50, 1 at 2.71 and 1 at 2.72 Å) and 7 Pd at 2.69 to 2.86 Å"}, "shortest_distances_of_other_pairs_Å": {"Pt–Pt": 3.67, "V–V": 3.67}, "lowest_mixture_of_other_formulas": [{"formula": "VPdPt", "space_group": "Cmcm", "share_of_atoms": 0.5, "formation_energy_eV_per_atom": -0.498, "structure_is_from": "our own calculations"}, {"formula": "VPd8", "space_group": "I4/mmm", "share_of_atoms": 0.375, "formation_energy_eV_per_atom": -0.173, "structure_is_by_analogy": true}, {"formula": "VPt2", "space_group": "Immm", "share_of_atoms": 0.125, "formation_energy_eV_per_atom": -0.615, "structure_is_from": "the Materials Project"}], "energy_above_that_mixture_meV_per_atom": 50}, "structure": {"cell": {"a": 5.275, "b": 4.25, "c": 5.423, "beta": 103.9}, "sites": [["V", "2e", 0.1285, 0.25, 0.2781], ["Pd", "2e", 0.6353, 0.25, 0.4164], ["Pd", "2e", 0.6553, 0.25, 0.9123], ["Pt", "2e", 0.1292, 0.25, 0.7774]], "relaxed_in": "r²SCAN", "before_relaxation": {"source": "a calculated one from the Alexandria database", "space_group": "P2_1/m", "cell": {"a": 5.237, "b": 4.292, "c": 5.448, "beta": 101.71}, "sites": [["V", "2e", 0.1277, 0.25, 0.282], ["Pd", "2e", 0.6346, 0.25, 0.4267], ["Pd", "2e", 0.6609, 0.25, 0.9245], ["Pt", "2e", 0.1306, 0.25, 0.7709]]}}, "run_times": {"relaxation_and_ground_state": ["The learned potential PET-OMat, first guess at the structure, which DFT may not use (8 atoms): 7 s on 4 vCPUs (Intel Xeon).", "r²SCAN single point, 2 runs (8 atoms): 14 s (90 k-points, spin-polarised) and 17 s (360 k-points, light settings) on 4 vCPUs (Intel Xeon).", "r²SCAN single point, 17 runs (spin-polarised): from 8 s (8 atoms, 400 k-points, light settings) to 55 s (16 atoms, 192 k-points, light settings) on 16 vCPUs, summing to 8.0 min.", "r²SCAN relaxation, 2 runs (8 atoms, 336 k-points, spin-polarised): 26 s (6 steps) and 39 s (5 steps) on 16 vCPUs (Intel Xeon).", "r²SCAN single point with band energies (8 atoms, 720 k-points, bands at 514 k-points, spin-polarised): 75 s on 16 vCPUs (Intel Xeon).", "r²SCAN single point with density of states (8 atoms, 180 k-points, 1,440-point k-mesh for the density of states, spin-polarised): 45 s on 16 vCPUs (Intel Xeon).", "r²SCAN+SOC single point with density of states (8 atoms, 180 k-points, 1,440-point k-mesh for the density of states): 2.6 min on 16 vCPUs (Intel Xeon).", "Together these used 3.7 vCPU-hours."]}}